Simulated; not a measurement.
{"formula": "ZnAl2B28", "space_group": "P1", "property": "electric field gradients and quadrupole couplings", "method": {"name": "r²SCAN", "program": "dft", "known_error": "In our tests on 74 crystals, 83 quadrupole couplings of various elements lay typically 10% from the measured ones, and within 25% four times in five, though small ones can be far off."}, "notes": ["The gradients are for atoms at rest. Vzz is the tensor's principal value of largest size. A coupling is the size of eQVzz/h, for the isotope's tabulated quadrupole moment Q (Stone, IAEA, INDC(NDS)-0833, 2021). A site's number counts its element's sites in the structure's order."], "caution": "Some of these results are doubtful; see the notes after them.", "structure": {"cell": {"a": 7.149, "b": 7.157, "c": 10.94, "alpha": 102.21, "beta": 101.45, "gamma": 111.52}, "sites": [["Zn", "1a", -0.0017, -0.0049, -0.0004], ["Zn", "1a", 0.221, 0.5614, 0.3164], ["Al", "1a", 0.5534, 0.2108, 0.6353], ["Al", "1a", 0.5727, 0.4926, 0.9044], ["Al", "1a", 0.6101, 0.792, 0.1664], ["Al", "1a", 0.9356, 0.5506, 0.5933], ["B", "1a", 0.1855, 0.2798, 0.4456], ["B", "1a", 0.1862, 0.1252, 0.289], ["B", "1a", 0.1877, 0.7792, 0.9471], ["B", "1a", 0.1876, 0.6219, 0.7904], ["B", "1a", 0.2078, 0.1363, 0.5639], ["B", "1a", 0.2097, 0.383, 0.8153], ["B", "1a", 0.2108, 0.6326, 0.0647], ["B", "1a", 0.2161, 0.8916, 0.3153], ["B", "1a", 0.2249, 0.394, 0.9831], ["B", "1a", 0.2311, 0.9004, 0.4836], ["B", "1a", 0.3475, 0.14, 0.4394], ["B", "1a", 0.3441, 0.6355, 0.9437], ["B", "1a", 0.3553, 0.2991, 0.7248], ["B", "1a", 0.3578, 0.0451, 0.0406], ["B", "1a", 0.356, 0.6994, 0.6933], ["B", "1a", 0.3554, 0.7989, 0.2247], ["B", "1a", 0.3586, 0.2029, 0.1978], ["B", "1a", 0.3588, 0.5456, 0.5398], ["B", "1a", 0.393, 0.3113, 0.0667], ["B", "1a", 0.3991, 0.8162, 0.5673], ["B", "1a", 0.495, 0.0405, 0.1959], ["B", "1a", 0.499, 0.5384, 0.6934], ["B", "1a", 0.549, 0.2133, 0.9846], ["B", "1a", 0.5559, 0.6982, 0.3258], ["B", "1a", 0.552, 0.4642, 0.2344], ["B", "1a", 0.5529, 0.9631, 0.7365], ["B", "1a", 0.5551, 0.1981, 0.8238], ["B", "1a", 0.5577, 0.7201, 0.4864], ["B", "1a", 0.6171, 0.5483, 0.5658], ["B", "1a", 0.6192, 0.0471, 0.0656], ["B", "1a", 0.6185, 0.7934, 0.8147], ["B", "1a", 0.6225, 0.2942, 0.3152], ["B", "1a", 0.6236, 0.3122, 0.4754], ["B", "1a", 0.6195, 0.8115, 0.9761], ["B", "1a", 0.6756, 0.4692, 0.1083], ["B", "1a", 0.6812, 0.9744, 0.6068], ["B", "1a", 0.7767, 0.1959, 0.2339], ["B", "1a", 0.7803, 0.7021, 0.7341], ["B", "1a", 0.8166, 0.2142, 0.5729], ["B", "1a", 0.8137, 0.3061, 0.1024], ["B", "1a", 0.8159, 0.4635, 0.2597], ["B", "1a", 0.8145, 0.967, 0.7623], ["B", "1a", 0.8162, 0.8123, 0.6056], ["B", "1a", 0.82, 0.715, 0.0749], ["B", "1a", 0.8269, 0.3747, 0.8569], ["B", "1a", 0.8264, 0.874, 0.362], ["B", "1a", 0.9442, 0.1133, 0.3181], ["B", "1a", 0.9497, 0.6162, 0.8177], ["B", "1a", 0.9583, 0.1241, 0.4848], ["B", "1a", 0.9628, 0.6223, 0.9848], ["B", "1a", 0.962, 0.3723, 0.7379], ["B", "1a", 0.9657, 0.8775, 0.239], ["B", "1a", 0.9837, 0.3853, 0.0102], ["B", "1a", 0.9854, 0.2295, 0.8558], ["B", "1a", 0.9883, 0.7316, 0.3535], ["B", "1a", 0.9905, 0.8848, 0.5109]], "relaxed_in": "r²SCAN", "starting_structure": "a guess, made by putting other elements into another crystal's structure, and relaxing or resizing it with learned potentials"}, "values": {"sites": {"Zn1": {"Vzz_1e21_V_per_m2": 5.02, "asymmetry": 0.4, "isotope": "67Zn", "quadrupole_coupling_size_MHz": 14.8, "highest_NQR_line_MHz": 4.31}, "Zn2": {"Vzz_1e21_V_per_m2": 7.14, "asymmetry": 0.48, "isotope": "67Zn", "quadrupole_coupling_size_MHz": 21.1, "highest_NQR_line_MHz": 6.07}, "Al1": {"Vzz_1e21_V_per_m2": 5.15, "asymmetry": 0.79, "Vzz_axis": "at 84° to its shortest bond (to B)", "isotope": "27Al", "quadrupole_coupling_size_MHz": 18.2, "highest_NQR_line_MHz": 5.0}, "Al2": {"Vzz_1e21_V_per_m2": 4.7, "asymmetry": 0.83, "Vzz_axis": "at 88° to its shortest bond (to B)", "isotope": "27Al", "quadrupole_coupling_size_MHz": 16.7, "highest_NQR_line_MHz": 4.54}, "Al3": {"Vzz_1e21_V_per_m2": 5.02, "asymmetry": 0.81, "Vzz_axis": "at 81° to its shortest bond (to B)", "isotope": "27Al", "quadrupole_coupling_size_MHz": 17.8, "highest_NQR_line_MHz": 4.86}, "Al4": {"Vzz_1e21_V_per_m2": 3.69, "asymmetry": 0.12, "Vzz_axis": "at 82° to its shortest bond (to B)", "isotope": "27Al", "quadrupole_coupling_size_MHz": 13.1, "highest_NQR_line_MHz": 3.91}, "B1": {"Vzz_1e21_V_per_m2": -0.73, "asymmetry": 0.6, "isotope": "11B", "quadrupole_coupling_size_MHz": 0.713, "highest_NQR_line_MHz": 0.377}, "B2": {"Vzz_1e21_V_per_m2": -1.1, "asymmetry": 0.45, "isotope": "11B", "quadrupole_coupling_size_MHz": 1.08, "highest_NQR_line_MHz": 0.557}, "B3": {"Vzz_1e21_V_per_m2": -0.87, "asymmetry": 0.09, "isotope": "11B", "quadrupole_coupling_size_MHz": 0.854, "highest_NQR_line_MHz": 0.428}, "B4": {"Vzz_1e21_V_per_m2": -0.68, "asymmetry": 0.13, "isotope": "11B", "quadrupole_coupling_size_MHz": 0.669, "highest_NQR_line_MHz": 0.336}, "B5": {"Vzz_1e21_V_per_m2": -0.85, "asymmetry": 0.28, "isotope": "11B", "quadrupole_coupling_size_MHz": 0.836, "highest_NQR_line_MHz": 0.424}, "B6": {"Vzz_1e21_V_per_m2": -0.96, "asymmetry": 0.2, "isotope": "11B", "quadrupole_coupling_size_MHz": 0.94, "highest_NQR_line_MHz": 0.473}, "B7": {"Vzz_1e21_V_per_m2": -1.31, "asymmetry": 0.26, "isotope": "11B", "quadrupole_coupling_size_MHz": 1.29, "highest_NQR_line_MHz": 0.65}, "B8": {"Vzz_1e21_V_per_m2": -1.0, "asymmetry": 0.65, "isotope": "11B", "quadrupole_coupling_size_MHz": 0.979, "highest_NQR_line_MHz": 0.523}, "B9": {"Vzz_1e21_V_per_m2": -1.32, "asymmetry": 0.32, "isotope": "11B", "quadrupole_coupling_size_MHz": 1.29, "highest_NQR_line_MHz": 0.657}, "B10": {"Vzz_1e21_V_per_m2": -1.19, "asymmetry": 0.34, "isotope": "11B", "quadrupole_coupling_size_MHz": 1.16, "highest_NQR_line_MHz": 0.594}, "B11": {"Vzz_1e21_V_per_m2": -0.46, "asymmetry": 0.71, "isotope": "11B", "quadrupole_coupling_size_MHz": 0.452, "highest_NQR_line_MHz": 0.244}, "B12": {"Vzz_1e21_V_per_m2": -0.52, "asymmetry": 0.89, "isotope": "11B", "quadrupole_coupling_size_MHz": 0.509, "highest_NQR_line_MHz": 0.286}, "B13": {"Vzz_1e21_V_per_m2": 0.79, "asymmetry": 0.68, "isotope": "11B", "quadrupole_coupling_size_MHz": 0.772, "highest_NQR_line_MHz": 0.415}, "B14": {"Vzz_1e21_V_per_m2": -0.75, "asymmetry": 0.74, "isotope": "11B", "quadrupole_coupling_size_MHz": 0.737, "highest_NQR_line_MHz": 0.401}, "B15": {"Vzz_1e21_V_per_m2": -0.71, "asymmetry": 0.8, "isotope": "11B", "quadrupole_coupling_size_MHz": 0.701, "highest_NQR_line_MHz": 0.386}, "B16": {"Vzz_1e21_V_per_m2": 0.93, "asymmetry": 0.69, "isotope": "11B", "quadrupole_coupling_size_MHz": 0.91, "highest_NQR_line_MHz": 0.489}, "B17": {"Vzz_1e21_V_per_m2": -1.05, "asymmetry": 0.55, "isotope": "11B", "quadrupole_coupling_size_MHz": 1.03, "highest_NQR_line_MHz": 0.539}, "B18": {"Vzz_1e21_V_per_m2": -0.96, "asymmetry": 0.48, "isotope": "11B", "quadrupole_coupling_size_MHz": 0.941, "highest_NQR_line_MHz": 0.488}, "B19": {"Vzz_1e21_V_per_m2": -1.27, "asymmetry": 0.39, "isotope": "11B", "quadrupole_coupling_size_MHz": 1.24, "highest_NQR_line_MHz": 0.637}, "B20": {"Vzz_1e21_V_per_m2": -1.26, "asymmetry": 0.26, "isotope": "11B", "quadrupole_coupling_size_MHz": 1.23, "highest_NQR_line_MHz": 0.623}, "B21": {"Vzz_1e21_V_per_m2": -0.65, "asymmetry": 0.29, "isotope": "11B", "quadrupole_coupling_size_MHz": 0.643, "highest_NQR_line_MHz": 0.326}, "B22": {"Vzz_1e21_V_per_m2": -0.84, "asymmetry": 0.58, "isotope": "11B", "quadrupole_coupling_size_MHz": 0.828, "highest_NQR_line_MHz": 0.437}, "B23": {"Vzz_1e21_V_per_m2": -0.87, "asymmetry": 0.25, "isotope": "11B", "quadrupole_coupling_size_MHz": 0.849, "highest_NQR_line_MHz": 0.429}, "B24": {"Vzz_1e21_V_per_m2": 0.96, "asymmetry": 0.72, "isotope": "11B", "quadrupole_coupling_size_MHz": 0.944, "highest_NQR_line_MHz": 0.511}, "B25": {"Vzz_1e21_V_per_m2": -1.24, "asymmetry": 0.45, "isotope": "11B", "quadrupole_coupling_size_MHz": 1.22, "highest_NQR_line_MHz": 0.631}, "B26": {"Vzz_1e21_V_per_m2": -0.92, "asymmetry": 0.15, "isotope": "11B", "quadrupole_coupling_size_MHz": 0.901, "highest_NQR_line_MHz": 0.452}, "B27": {"Vzz_1e21_V_per_m2": 0.79, "asymmetry": 0.67, "isotope": "11B", "quadrupole_coupling_size_MHz": 0.773, "highest_NQR_line_MHz": 0.414}, "B28": {"Vzz_1e21_V_per_m2": -1.1, "asymmetry": 0.54, "isotope": "11B", "quadrupole_coupling_size_MHz": 1.08, "highest_NQR_line_MHz": 0.568}, "B29": {"Vzz_1e21_V_per_m2": -0.93, "asymmetry": 0.8, "isotope": "11B", "quadrupole_coupling_size_MHz": 0.908, "highest_NQR_line_MHz": 0.5}, "B30": {"Vzz_1e21_V_per_m2": -0.73, "asymmetry": 0.62, "isotope": "11B", "quadrupole_coupling_size_MHz": 0.713, "highest_NQR_line_MHz": 0.379}, "B31": {"Vzz_1e21_V_per_m2": -0.9, "asymmetry": 0.93, "isotope": "11B", "quadrupole_coupling_size_MHz": 0.882, "highest_NQR_line_MHz": 0.501}, "B32": {"Vzz_1e21_V_per_m2": -0.99, "asymmetry": 0.65, "isotope": "11B", "quadrupole_coupling_size_MHz": 0.971, "highest_NQR_line_MHz": 0.519}, "B33": {"Vzz_1e21_V_per_m2": -0.89, "asymmetry": 0.72, "isotope": "11B", "quadrupole_coupling_size_MHz": 0.869, "highest_NQR_line_MHz": 0.47}, "B34": {"Vzz_1e21_V_per_m2": 0.87, "asymmetry": 0.73, "isotope": "11B", "quadrupole_coupling_size_MHz": 0.857, "highest_NQR_line_MHz": 0.465}, "B35": {"Vzz_1e21_V_per_m2": -0.29, "asymmetry": 0.9, "isotope": "11B", "quadrupole_coupling_size_MHz": 0.283, "highest_NQR_line_MHz": 0.16}, "B36": {"Vzz_1e21_V_per_m2": -0.63, "asymmetry": 0.5, "isotope": "11B", "quadrupole_coupling_size_MHz": 0.614, "highest_NQR_line_MHz": 0.32}, "B37": {"Vzz_1e21_V_per_m2": -1.26, "asymmetry": 0.26, "isotope": "11B", "quadrupole_coupling_size_MHz": 1.23, "highest_NQR_line_MHz": 0.623}, "B38": {"Vzz_1e21_V_per_m2": -1.02, "asymmetry": 0.21, "isotope": "11B", "quadrupole_coupling_size_MHz": 1.0, "highest_NQR_line_MHz": 0.506}, "B39": {"Vzz_1e21_V_per_m2": -0.82, "asymmetry": 0.7, "isotope": "11B", "quadrupole_coupling_size_MHz": 0.801, "highest_NQR_line_MHz": 0.432}, "B40": {"Vzz_1e21_V_per_m2": -1.08, "asymmetry": 0.47, "isotope": "11B", "quadrupole_coupling_size_MHz": 1.06, "highest_NQR_line_MHz": 0.551}, "B41": {"Vzz_1e21_V_per_m2": -0.77, "asymmetry": 0.61, "isotope": "11B", "quadrupole_coupling_size_MHz": 0.753, "highest_NQR_line_MHz": 0.399}, "B42": {"Vzz_1e21_V_per_m2": -0.91, "asymmetry": 0.31, "isotope": "11B", "quadrupole_coupling_size_MHz": 0.89, "highest_NQR_line_MHz": 0.452}, "B43": {"Vzz_1e21_V_per_m2": -0.65, "asymmetry": 0.24, "isotope": "11B", "quadrupole_coupling_size_MHz": 0.642, "highest_NQR_line_MHz": 0.324}, "B44": {"Vzz_1e21_V_per_m2": 0.86, "asymmetry": 0.83, "isotope": "11B", "quadrupole_coupling_size_MHz": 0.841, "highest_NQR_line_MHz": 0.466}, "B45": {"Vzz_1e21_V_per_m2": -0.75, "asymmetry": 0.48, "isotope": "11B", "quadrupole_coupling_size_MHz": 0.733, "highest_NQR_line_MHz": 0.38}, "B46": {"Vzz_1e21_V_per_m2": -0.74, "asymmetry": 0.38, "isotope": "11B", "quadrupole_coupling_size_MHz": 0.731, "highest_NQR_line_MHz": 0.374}, "B47": {"Vzz_1e21_V_per_m2": -1.27, "asymmetry": 0.3, "isotope": "11B", "quadrupole_coupling_size_MHz": 1.25, "highest_NQR_line_MHz": 0.634}, "B48": {"Vzz_1e21_V_per_m2": -1.02, "asymmetry": 0.24, "isotope": "11B", "quadrupole_coupling_size_MHz": 1.0, "highest_NQR_line_MHz": 0.505}, "B49": {"Vzz_1e21_V_per_m2": -1.1, "asymmetry": 0.83, "isotope": "11B", "quadrupole_coupling_size_MHz": 1.08, "highest_NQR_line_MHz": 0.6}, "B50": {"Vzz_1e21_V_per_m2": -0.76, "asymmetry": 0.88, "isotope": "11B", "quadrupole_coupling_size_MHz": 0.751, "highest_NQR_line_MHz": 0.421}, "B51": {"Vzz_1e21_V_per_m2": -1.05, "asymmetry": 0.82, "isotope": "11B", "quadrupole_coupling_size_MHz": 1.03, "highest_NQR_line_MHz": 0.57}, "B52": {"Vzz_1e21_V_per_m2": -0.57, "asymmetry": 0.33, "isotope": "11B", "quadrupole_coupling_size_MHz": 0.56, "highest_NQR_line_MHz": 0.285}, "B53": {"Vzz_1e21_V_per_m2": -1.18, "asymmetry": 0.5, "isotope": "11B", "quadrupole_coupling_size_MHz": 1.15, "highest_NQR_line_MHz": 0.601}, "B54": {"Vzz_1e21_V_per_m2": -1.02, "asymmetry": 0.61, "isotope": "11B", "quadrupole_coupling_size_MHz": 0.998, "highest_NQR_line_MHz": 0.529}, "B55": {"Vzz_1e21_V_per_m2": -0.79, "asymmetry": 0.34, "isotope": "11B", "quadrupole_coupling_size_MHz": 0.776, "highest_NQR_line_MHz": 0.396}, "B56": {"Vzz_1e21_V_per_m2": -0.62, "asymmetry": 0.86, "isotope": "11B", "quadrupole_coupling_size_MHz": 0.609, "highest_NQR_line_MHz": 0.34}}}, "ground_state": {"method": "r²SCAN", "program": "dft", "energy_above_hull_meV_per_atom": 0, "magnetic_order": "none"}, "notes_on_the_results": {"notes": ["By Löwdin's projections, Al1's p orbital along the axis of Vzz holds 0.36 electrons, and the two across it 0.49 each on average; Al2's p orbital along the axis of Vzz holds 0.36 electrons, and the two across it 0.48 each on average; Al3's p orbital along the axis of Vzz holds 0.36 electrons, and the two across it 0.49 each on average. These counts move charge from anions to cations, so they compare only between sites with like neighbours, and to about 0.03 electron. In our tests an imbalance of under 0.2 electron followed the gradient poorly.", "Where the asymmetry is near 1, Vzz's sign and axis say little.", "The remaining notes are on the crystal's structure and ground state.", "At its size, the gap in r²SCAN is typically 20 to 40% too narrow, by our tests, and can be under half the real one."]}, "run_times": {"this_property": ["r²SCAN single point with electric field gradients (62 atoms, 100 k-points): 42 s on 16 vCPUs (AMD EPYC).", "r²SCAN single point (62 atoms, 100 k-points): 73 s on 16 vCPUs (AMD EPYC).", "Together these used 31 vCPU-minutes."]}}